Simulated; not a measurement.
{"formula": "SnBiP2", "space_group": "R-3m", "property": "Bader charges", "method": {"name": "r²SCAN, with Bader's analysis of the density", "program": "our DFT code", "known_error": "In our tests on over 100 crystals, our DFT code's and VASP's mean charges of an element differed by 0.01 e in the median, and by about 0.3 e at most, in perchlorates, where our DFT code's match a calculation with all the electrons."}, "notes": ["A Bader charge is not an oxidation state: in a salt it's usually smaller, and in an alloy it also counts how the atoms share the space.", "Our own script averages the atoms' charges, and gives any maximum of the density on a bond between two like atoms of a non-metal or metalloid to those atoms.", "Electrons between the atoms, as in an electride, count as an atom's unless the density has a maximum there.", "The values leave out spin–orbit coupling."], "values": {"mean_charges_e": {"Sn": 0.94, "Bi": 0.82, "P": -0.88}, "mean_basin_volumes_Å3": {"Sn": 19.9, "Bi": 24.0, "P": 23.9}}, "structure": {"cell": {"a": 4.01, "c": 19.765}, "sites": [["Sn", "3a", 0, 0, 0], ["Bi", "3b", 0, 0, 0.5], ["P", "6c", 0, 0, 0.255]], "relaxed_in": "r²SCAN", "starting_structure": "a calculated one from the Alexandria database"}, "ground_state": {"method": "r²SCAN", "program": "our DFT code", "energy_above_hull_meV_per_atom": 111, "magnetic_order": "none"}, "notes_on_the_results": {"notes": ["The remaining notes are on the crystal's structure and ground state.", "Spin–orbit coupling takes the ground state's density of states at the Fermi level from 0.41 to 0.52 per eV per atom."]}, "run_times": {"this_property": ["Our DFT code, r²SCAN single point with Bader charges (4 atoms, 2,704 k-points): 16 s on 4 vCPUs (AMD EPYC)."]}}